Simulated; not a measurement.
{"formula": "EuYbPd2Pb4", "space_group": "Amm2", "property": "Mössbauer parameters", "of": {"nucleus": "151Eu"}, "method": {"name": "r²SCAN", "program": "dft", "known_error": "In our tests its isomer shifts missed 26 measured ones by 1.3 mm/s on average, of a range of 14."}, "notes": ["The parameters are for atoms at rest. Velocities are for the γ ray of 21.54 keV. The coupling is eQVzz, for the ground level's tabulated quadrupole moment Q of +903 mb (Stone, IAEA, INDC(NDS)-0833, 2021).", "The isomer shift is against EuF₃, from the density at the nucleus by a straight line that is fitted to the measured shifts of 26 sites. It spreads the shifts of Eu(II) about half as widely again as they are measured. For Eu(III) it has held only in oxides and a fluoride. Beside Cl and Br, r²SCAN left that ion partly divalent, and its shift 4 mm/s too low. We haven't compared this nucleus's calculated couplings with measured ones.", "Spin–orbit coupling is left out, which can move the gradients at and beside Eu, Yb and Pb. In our tests it moved some heavy elements' by next to nothing, and Bi's in Bi₂Se₃ by over half.", "The gradients are those of the magnetic state, whose order, uneven filling of the orbitals or slight distortion can give a site a gradient or an asymmetry that the structure's symmetry forbids.", "In a metal, Eu that is really trivalent or of intermediate valence can come out too nearly divalent, with a shift that is several mm/s too low.", "The remaining notes are on the crystal's structure and ground state.", "r²SCAN puts Eu's filled 4f levels too high, which narrows the gap of a compound of divalent Eu or closes it, and its volume can be 5% too small. r²SCAN binds trivalent Yb too weakly, by about 0.6 eV for each Yb atom beyond its usual error, and divalent YbCl₂ by 0.4, in our tests against measurement. It also puts Yb's filled 4f levels too high, which narrows the gap of a compound of divalent Yb or closes it.", "r²SCAN can choose the wrong magnetic order in a metal."], "caution": "The crystal's structure or ground state is in some doubt; see the notes after the results.", "structure": {"cell": {"a": 7.663, "b": 4.577, "c": 11.553}, "sites": [["Eu", "2a", 0, 0, 0], ["Yb", "2b", 0.5, 0, 0.1471], ["Pd", "2a", 0, 0, 0.2701], ["Pd", "2b", 0.5, 0, 0.8797], ["Pb", "4c", 0.2108, 0, 0.7135], ["Pb", "4c", 0.2936, 0, 0.4319]], "relaxed_in": "r²SCAN", "starting_structure": "a calculated one from the Open Quantum Materials Database"}, "values": {"sites": {"Eu": {"isomer_shift_mm_per_s": -10.5, "quadrupole_coupling_mm_per_s": -7.76, "Vzz_1e21_V_per_m2": -6.18, "asymmetry": 0.49, "Vzz_axis": "along c (towards a neighbouring Pd)"}}}, "ground_state": {"method": "r²SCAN", "program": "dft", "energy_above_hull_meV_per_atom": 20, "magnetic_order": "antiferromagnetic", "kind_of_order_is_decided_in_this_method": false}, "notes_on_the_results": {"notes": ["No hyperfine field is given, since in our tests at Eu and Gd its contact part was 3 to 8 times the whole measured field.", "The remaining notes are on the crystal's structure and ground state.", "The magnetic order is undecided, since the lowest states are too close to rank with confidence.", "Spin–orbit coupling takes the ground state's density of states at the Fermi level from 0.53 to 0.85 per eV per atom. So large a change may come from a sharp peak, and is then unreliable."]}, "run_times": {"this_property": ["r²SCAN single point with electric field gradients, 2 runs (16 atoms, spin-polarised): 1.8 min (288 k-points) and 3.1 min (480 k-points) on 16 vCPUs (Intel Xeon)."]}}